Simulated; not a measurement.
{"formula": "TiTaRhIr", "space_group": "I-4m2", "property": "optical response and colour of a metal", "method": {"name": "r²SCAN", "program": "dft", "known_error": "In our tests on 21 metals, its reflectance near 633 nm missed the measured one by 4 percentage points in the median, but by 19 to 28 in copper, TiN and AuAl₂, and in an earlier test by 38 in VN."}, "notes": ["The spectrum is that of independent particles, without local fields or spin–orbit coupling. The free electrons' damping isn't calculated, but taken as 0.1 eV. The transitions between bands are smeared by 0.1 eV, and their lifetimes, which would smooth peaks and dips, are left out.", "A reflectance is a flat surface's at normal incidence, and the colour is that of its mirror reflection in daylight. They and ε are means over polarisations. The film is free-standing and has that mean ε, and the sunlight is AM1.5G. The sphere is far smaller than the wavelength, and a value for a range is a mean over photon energy.", "These are the figures of the magnetic order that is given, and can change much with that order. The plasma energy and colour can be far off if the moments are false.", "The lowest plasmon is taken as the first energy at which ε₁ rises through zero with an ε₂ under 2, or under 5 if that zero is sharp. The strongest peak of energy loss can lie far higher. Over 8 eV ε₁ often grazes zero, so the plasmon can be many eV wide, and another zero could have counted. Its energy hasn't been tested against measurement."], "caution": "The crystal's structure or ground state is in some doubt; see the notes after the results.", "values": {"unscreened_plasma_energy_of_free_electrons_eV": 5.5, "least_unscreened_plasma_energy_over_polarisations_eV": 5.21, "polarisation_of_plasmon_and_onset": "none, as they are those of the mean ε", "lowest_plasmon_eV": 13.55, "interband_onset_eV": null, "reflectance_percent": {"450 nm": 55, "550 nm": 55, "633 nm": 51, "650 nm": 51}, "permittivity_at_633_nm": {"ε1": 11, "ε2": 24}, "interband_ε2": {"0.5 eV": 59, "0.75 eV": 26, "1 eV": 17, "1.25 eV": 17, "1.5 eV": 17, "2 eV": 24, "3 eV": 22, "5 eV": 15}, "colour_CIELAB": {"L*": 79, "a*": -4, "b*": -1, "C*": 4}, "sunlight_absorbed_by_an_opaque_piece_percent": 41, "daylight_through_a_10_nm_film_percent": 15, "width_of_hyperbolic_range_eV": 0.0, "absorption_of_a_small_sphere_in_water_um2_per_um3": {"400 to 700 nm": 9.5, "700 to 1350 nm": 6.2}, "mean_interband_ε2_from_800_to_2500_nm": 23}, "structure": {"cell": {"a": 4.1, "c": 7.295}, "sites": [["Ti", "2a", 0, 0, 0], ["Ta", "2b", 0, 0, 0.5], ["Rh", "2c", 0, 0.5, 0.25], ["Ir", "2d", 0, 0.5, 0.75]], "relaxed_in": "r²SCAN", "starting_structure": "a calculated one from the Alexandria database"}, "ground_state": {"method": "r²SCAN", "program": "dft", "energy_above_hull_meV_per_atom": 69, "magnetic_order": "antiferromagnetic", "kind_of_order_is_decided_in_this_method": false}, "notes_on_the_results": {"notes": ["The free electrons' plasma energy is 5.50 eV (5.6 across c and 5.2 along c). The mean ε₁ first rises through zero at 1.34 eV, but with an ε₂ of 18 that is too damped to count as a plasmon. The lowest zero that is sharp, or has little loss, is the plasmon at 13.55 eV.", "Up to 8 eV, the mean ε₂ of the transitions between bands has a local peak of 30 at 2.3 eV. It is already over 1 at 0.3 eV, the lowest energy that is looked at, so no onset is given. A clear window, in which it stays under 1 just above the plasmon, is looked for only where the plasmon lies under 5 eV.", "At 633 nm, by axis, ε is 12 + 28i across c and 7.2 + 15i along c. Depending on the polarisation, it reflects 55% across c and 44% along c, a contrast of 11 points.", "Between 0.5 and 5 eV, a small sphere of it in water absorbs with its most prominent peak at 1.41 eV, where its cross-section for each volume is 8.0 μm² per μm³ and ε is −4.3 + 13i for the polarisation that absorbs most. By 5 eV that cross-section has risen further, to 38. The sphere's plasmon needs ε₁ near −3.5 and a small ε₂.", "From 2.46 eV to 4.60 eV, ε₁ is negative for one polarisation and positive for another, and that is the widest of several such stretches. But to count as hyperbolic it has to be larger in size than ε₂ in both, and no such range is 0.05 eV wide. Within that stretch it comes nearest at 3.49 eV, where ε is −5.2 + 17i across c and 4.4 + 15i along c.", "The remaining notes are on the crystal's structure and ground state.", "The magnetic order is undecided, since the lowest states are too close to rank with confidence. DFT often gives a metal weak moments that the real one lacks, so this one's may not be real."]}, "run_times": {"this_property": ["r²SCAN single point with independent-particle optics (8 atoms, 1,728 k-points, 141 bands, k·p interpolation between the k-points, spin-polarised): 2.3 min on 16 vCPUs (AMD EPYC)."]}}